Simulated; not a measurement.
{"formula": "Nb3Fe2", "space_group": "P4/mmm", "property": "optical response and colour of a metal", "method": {"name": "r²SCAN", "program": "dft", "known_error": "In our tests on 21 metals, its reflectance near 633 nm missed the measured one by 4 percentage points in the median, but by 19 to 28 in copper, TiN and AuAl₂, and in an earlier test by 38 in VN."}, "notes": ["The spectrum is that of independent particles, without local fields or spin–orbit coupling. The free electrons' damping isn't calculated, but taken as 0.1 eV. The transitions between bands are smeared by 0.1 eV, and their lifetimes, which would smooth peaks and dips, are left out.", "A reflectance is a flat surface's at normal incidence, and the colour is that of its mirror reflection in daylight. They and ε are means over polarisations. The film is free-standing and has that mean ε, and the sunlight is AM1.5G. The sphere is far smaller than the wavelength, and a value for a range is a mean over photon energy.", "These are the figures of the magnetic order that is given, and can change much with that order. The plasma energy and colour can be far off if the moments are false.", "The lowest plasmon is taken as the first energy at which ε₁ rises through zero with an ε₂ under 2, or under 5 if that zero is sharp. The strongest peak of energy loss can lie far higher. Over 8 eV ε₁ often grazes zero, so the plasmon can be many eV wide, and another zero could have counted. Its energy hasn't been tested against measurement.", "The remaining notes are on the crystal's structure and ground state.", "r²SCAN puts the magnetic metals Cr, Fe and Co too low in energy beside many of their compounds, so one that has been made can seem unstable, most of all where that element is among its competing phases.", "r²SCAN can give a metal moments that are too large, or that the real one lacks, and can choose the wrong order."], "caution": "The crystal's structure or ground state is in some doubt; see the notes after the results.", "values": {"unscreened_plasma_energy_of_free_electrons_eV": 4.7, "least_unscreened_plasma_energy_over_polarisations_eV": 3.46, "polarisation_of_plasmon_and_onset": "across c", "lowest_plasmon_eV": 20.27, "interband_onset_eV": null, "reflectance_percent": {"450 nm": 55, "550 nm": 56, "633 nm": 57, "650 nm": 58}, "permittivity_at_633_nm": {"ε1": -1.7, "ε2": 23}, "interband_ε2": {"0.5 eV": 103, "0.75 eV": 72, "1 eV": 56, "1.25 eV": 38, "1.5 eV": 28, "2 eV": 23, "3 eV": 20, "5 eV": 14}, "plasmonic_quality_−ε1/ε2_at_633_nm": 0.07, "colour_CIELAB": {"L*": 80, "a*": 1, "b*": 1, "C*": 1}, "sunlight_absorbed_by_an_opaque_piece_percent": 36, "daylight_through_a_10_nm_film_percent": 19, "width_of_hyperbolic_range_eV": 0.0, "absorption_of_a_small_sphere_in_water_um2_per_um3": {"400 to 700 nm": 12, "700 to 1350 nm": 4.1}, "mean_interband_ε2_from_800_to_2500_nm": 56}, "structure": {"cell": {"a": 3.136, "c": 15.669}, "sites": [["Nb", "1a", 0, 0, 0], ["Nb", "1d", 0.5, 0.5, 0.5], ["Nb", "2g", 0, 0, 0.193], ["Nb", "2g", 0, 0, 0.3889], ["Fe", "2h", 0.5, 0.5, 0.0972], ["Fe", "2h", 0.5, 0.5, 0.2927]], "relaxed_in": "r²SCAN", "starting_structure": "a guess, made by putting other elements into a known structure and scaling its cell"}, "ground_state": {"method": "r²SCAN", "program": "dft", "energy_above_hull_meV_per_atom": 94, "magnetic_order": "ferromagnetic", "kind_of_order_is_decided_in_this_method": false}, "notes_on_the_results": {"notes": ["The free electrons' plasma energy is 4.70 eV (5.2 across c and 3.5 along c). The plasmon is given for light polarised across c, where the crystal conducts best. That polarisation's ε₁ first rises through zero at 12.46 eV, but with an ε₂ of 2.1 that is too damped to count as a plasmon. With such a loss a zero counts only if its width is under a fifth of its energy, and this one's width is 7.87 eV. The lowest zero that is sharp, or has little loss, is the plasmon at 20.27 eV.", "For light polarised across c, the ε₂ of the transitions between bands is already over 1 at 0.3 eV, the lowest energy that is looked at, so no onset is given. A clear window, in which it stays under 1 just above the plasmon, is looked for only where the plasmon lies under 5 eV.", "The absorption of a small sphere of it in water has no strong, clear peak between 0.5 and 5 eV, but rises to 38 μm² per μm³ by 5 eV. The sphere's plasmon needs ε₁ near −3.5 and a small ε₂.", "From 2.18 eV to 2.81 eV, ε₁ is negative for one polarisation and positive for another. But to count as hyperbolic it has to be larger in size than ε₂ in both, and no such range is 0.05 eV wide. Within that stretch it comes nearest at 2.72 eV, where ε is −0.89 + 21i across c and 1.0 + 23i along c.", "The remaining notes are on the crystal's structure and ground state.", "Another structure of this formula, one built by analogy with a form of Nb₃Os₂, in space group Cmm2, lies 54 meV per atom below the crystal.", "The magnetic order is undecided, since the lowest states are too close to rank with confidence."]}, "run_times": {"this_property": ["r²SCAN single point with independent-particle optics (10 atoms, 576 k-points, 288-point k-mesh for the optics, 173 bands, k·p interpolation between the k-points, spin-polarised): 4.1 min on 4 vCPUs (AMD EPYC)."]}}